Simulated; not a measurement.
{"formula": "BiPdSbO6", "space_group": "P312", "property": "band gap", "method": {"name": "HSE06, without phonons or spin–orbit coupling, but for the values that name the coupling", "program": "dft", "known_error": "We have no test on such crystals, and in our tests on nine compounds of Pd, Pt or Ir without moments, none an oxide, fluoride or chloride, HSE06 missed the measured gap by 0.3 eV on average, either way."}, "notes": ["HSE06's band edges were sought on its k-mesh, at points where the ground state's bands lie at or near their edges, and where its own levels pointed to a narrower gap. So a place that symmetry doesn't fix is usually taken from those bands, and is only rough.", "The change that spin–orbit coupling makes to the gap is from HSE06 made self-consistent with it.", "Coordinates of k are in the reciprocal axes of the conventional cell."], "values": {"band_gap_eV": 1.91, "gap_type": "indirect", "valence_top_at": "A", "conduction_bottom_at": "near k = (0.33, 0.33, 0.35)", "least_direct_gap_eV": 2.59, "least_direct_gap_at": "near k = (0.33, 0.33, 0.35)", "band_gap_with_spin_orbit_eV": 1.61, "least_direct_gap_with_spin_orbit_eV": 2.29}, "structure": {"cell": {"a": 5.238, "c": 4.995}, "sites": [["Bi", "1a", 0, 0, 0], ["Pd", "1d", "1/3", "2/3", 0.5], ["Sb", "1f", "2/3", "1/3", 0.5], ["O", "6l", -0.001, 0.364, 0.2809]], "relaxed_in": "r²SCAN", "starting_structure": "a calculated one, made by putting other elements into a structure from the Materials Project or the Crystallography Open Database and relaxing it with the learned potential PET-OMat"}, "ground_state": {"method": "r²SCAN", "program": "dft", "energy_above_hull_meV_per_atom": 0, "band_gap_eV": 1.21, "band_gap_with_spin_orbit_eV": 0.93, "magnetic_order": "none"}, "run_times": {"this_property": ["HSE06 single point with band energies, 2 runs (9 atoms): 16 s (4×4×4 k-mesh, bands at 3 k-points) and 36 s (150 k-points, bands at 7 k-points) on 16 vCPUs (AMD EPYC).", "HSE06+SOC single point with band energies (9 atoms, 4×4×4 k-mesh, bands at 3 k-points): 1.9 min on 16 vCPUs (AMD EPYC).", "Together these used 44 vCPU-minutes."]}}